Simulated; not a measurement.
{"material": "amorphous Sb₁₆Se₈₄", "family": "selector and phase-change alloys", "design": {"base": "Se", "second": "Sb", "second_percent": 16, "third": null, "third_percent": 0, "fourth": null, "fourth_percent": 0}, "nominal_atomic_percent": {"Sb": 16.0, "Se": 84.0}, "method": "A learned potential (a NEP) made 4 melts of about 100 atoms at 1400 K. The DFT code then cooled them on r²SCAN+rVV10's own forces, from 1200 to 300 K at 14 K/ps under 0.3 GPa, at Γ, with large-core PAW datasets, a cutoff of 300 eV, a smearing of 0.15 eV, steps of 10 fs and a loose convergence of the electrons. It then relaxed the atoms and the volume at 0 K, with its usual datasets. The load was chosen to bring six trial glasses near their measured densities when a learned potential cooled them. So fast a quench leaves more disorder than a real glass has, and the composition may really crystallise or unmix. The DFT code calculated the cells in r²SCAN+rVV10 at Γ, without spin. A cell counts as relaxed if no force is over 0.15 eV/Å. A learned potential proposes how the ions follow a strain or a field, and directions in which it slides are pinned. That can leave one cell's modulus a fifth too high. The moduli are Voigt's averages, an upper bound. Neighbours are counted within 0.4 Å of the sum of their covalent radii but not across four-membered rings, and their means are over the atoms. The mean bond length averages each kind of bond's median. The formation energy is from the elements' crystals, in the same build and at the same cutoff but on their own k-meshes, with no correction. The electrons' responses are plain r²SCAN's. ε∞ and the Born charges are by perturbation theory, on a shifted 2×2×2 mesh. The spectrum is the DFT code's, of independent electrons on a 2×2×2 mesh, with the empty bands raised by HSE06's shift. Tauc's line is fitted where α is 100,000 to 400,000 per cm. The index is at 1550 nm, from that spectrum alone. The index leaves out the defects' absorption, below the Tauc gap or under 0.25 eV in r²SCAN. From that cut up to the foot of the range of Tauc's fit, or to 0.2 eV above the cut if that is higher, ε₂ is capped by a curve of Tauc's form, (1 − cut/E)², which is scaled to meet the spectrum there, so that ε₂ falls to zero with no step. That shape is a choice. The index's standard error holds the cut and the cap still. A nearly gapless cell's index can be a fifth from the others'. In plain r²SCAN the mean gap of the cells is 1.20 eV at Γ, but 1.11 eV on the spectrum's mesh, so a gap at Γ can overstate a cell's band gap.", "check_against_measurements": "None of these values has been checked against measurements.", "density_g_per_cm3": {"mean": 4.604, "standard_error": 0.05, "cells": 4}, "youngs_modulus_gpa": null, "refractive_index": {"mean": 2.82, "standard_error": 0.045, "cells": 4}, "static_dielectric_constant": {"mean": 12.003, "standard_error": 0.749, "cells": 4}, "tauc_gap_ev": {"mean": 1.463, "standard_error": 0.05, "cells": 4}, "mean_coordination": {"mean": 2.18, "standard_error": 0.008, "cells": 4}, "mean_bond_length_angstrom": {"mean": 2.475, "standard_error": 0.003, "cells": 4}, "formation_energy_ev_per_atom": {"mean": -0.02, "standard_error": 0.002, "cells": 4}, "reuss_lower_bound_on_youngs_modulus_gpa": null, "neighbours": {"Sb": {"Se": {"number": 3.047, "median_distance_angstrom": 2.618}}, "Se": {"Sb": {"number": 0.58, "median_distance_angstrom": 2.618}, "Se": {"number": 1.435, "median_distance_angstrom": 2.36}}}, "spectrum": {"note": "Near and below the gap it includes the defect states that so fast a quench leaves. There one cell's transition can dominate, and so coarse a mesh can exaggerate it.", "photon_energy_ev": [0.5, 1.0, 1.5, 2.0, 2.5, 3.0, 3.5, 4.0, 4.5], "epsilon_2": [0.0, 0.0, 0.024, 1.934, 5.372, 7.89, 9.77, 10.14, 9.34]}, "each_cells_hse06_gap_between_levels_at_gamma_ev": [1.735, 1.796, 1.56, 1.758], "hse06_shift_of_the_spectrum_ev": 0.519, "each_cells_refractive_index": [2.821, 2.695, 2.91, 2.848], "notes_on_the_results": {"why_null": "Values of youngs_modulus_gpa and reuss_lower_bound_on_youngs_modulus_gpa that aren't known to be sound are left out.", "remarks": ["HSE06's highest filled and lowest empty levels at Γ may be a defect's.", "HSE06's shift is how much further apart it puts the six levels on each side of the gap, on average, than r²SCAN does.", "Tauc's line is fitted to the cells' mean r²SCAN spectrum of independent electrons, raised by HSE06's shift, where α is 100,000 to 400,000 cm⁻¹.", "The cells that have a spectrum have a mean density of 4.604 g/cm³.", "The index depends on the place and the shape of its cut. With a linear ramp from 0.2 eV below the cut to 0.2 eV above it, in place of the cap, it would be 2.819."]}, "run_times": ["melt and quench on a learned NEP in LAMMPS, and an anneal on PET-MAD-S 1.6, of which only 4 hot melts are used here, 6 runs (100 atoms): 1,020 to 1,076 s each on 4 vCPUs (AMD EPYC).", "r²SCAN+rVV10 dynamics in the DFT code, for one of a quench's four stages, 16 runs (100 atoms): 153 to 229 s each on one H200.", "r²SCAN+rVV10 relaxation, 4 runs (100 atoms): 90 to 277 s each on 8 vCPUs (AMD EPYC).", "r²SCAN optical spectrum and HSE06 levels in the DFT code, 4 runs (100 atoms): 179 to 197 s each on 16 vCPUs (AMD EPYC).", "r²SCAN+rVV10 elastic constants in the DFT code, with the ions' moves proposed by the learned potential PET-MAD-S 1.6, 4 runs (100 atoms): 217 to 508 s each on 16 vCPUs (AMD EPYC, Intel Xeon).", "r²SCAN response to a field in the DFT code, 4 runs (100 atoms): 394 to 885 s each on 16 vCPUs (AMD EPYC, Intel Xeon).", "r²SCAN+rVV10 force constants in the DFT code, along moves proposed by the learned potential PET-MAD-S 1.6, 4 runs (100 atoms): 143 to 340 s each on 16 vCPUs (AMD EPYC, Intel Xeon)."]}